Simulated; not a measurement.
{"material": "amorphous Sm₀.₇Mg₀.₃O₁.₃₅ on GaN", "family": "amorphous insulators on GaN and silicon carbide", "design": {"channel": "GaN", "host": "Sm", "guest": "Mg", "share": 0.3, "nitrogen": 0}, "what": "one cell of amorphous Sm₀.₇Mg₀.₃O₁.₃₅", "formula": "Mg13Sm30O58", "method": "Quenched from the melt with the learned potential PET-MAD, which also gave the vibrations, and relaxed with its cell in r²SCAN (our DFT code). The gap with vibrations is from one snapshot, so its difference from the gap at rest is noisy. A gap is at Γ. It passes over one filled level for every 20 anions, and up to as many empty ones that are spread over fewer than ten atoms. The optical permittivity is from r²SCAN in VASP.", "check_against_measurements": {"summary": "Barriers for holes were compared with 18 photoemission values from three groups, mostly of simple oxides on GaN. A change of insulator within one group's values was 0.63 eV off, against 1.03 eV for predicting no change, but among the metal oxides alone it was hardly better than predicting no change. Barriers for electrons failed the same check (1.6 eV off, no better than no change), and oxynitrides, the interface's own dipole and the other properties are unchecked.", "properties": {"barrier for holes": {"bar": "missed, with an error in a change of 0.63 eV, where 0.5 was allowed and predicting no change gives 1.03", "least_change_taken_as_resolved": "0.65 eV"}}, "failed": {"barrier for electrons": "an error in a change of 1.63 eV, against a bar of 0.50 and 1.60 for predicting no change"}}, "known_limit": "Against 12 measured cases on GaN and SiC, ten of this method's conduction edges were within about 0.8 eV, as often high as low. MgO's was about 3 eV too low, and that of an oxide of Al and Ti 1.5 eV too high. So a change in the barrier for electrons between insulators was no better than predicting none. Where our DFT code holds a lanthanide's 4f shell in the core, it uses pslibrary's PAW files with an added f projector. That projector was set by agreement with VASP, so a repeat in VASP isn't wholly independent.", "caveats": ["The learned potential treated Sm as Y. DFT has Sm with its 4f shell in the core, so the edges leave out any 4f levels.", "By our own rule, a cell is partly crystallised if its cations' strongest Bragg peak is over half a perfect crystal's. Glassy ones have 0.15 to 0.4 of it, and some lie between.", "The hybrid's gaps of these glasses can miss those of real films by about 2 eV either way. Silica's is 9.9 eV against a measured 8.9 (Afanas'ev and Stesmans, 2000), and MgO's barriers on GaN are 2.3 eV for holes and 0.1 for electrons, against a measured 1.2 and 2.8 (Supardan and colleagues, 2019)."], "quench_ps": 13.8, "partly_crystallised": false, "density_g_cm3": 6.166, "optical_permittivity_zz": 3.726, "gap_ev": {"r2scan": 3.833, "hse06": 4.789, "dielectric_dependent_pbe0": 5.678, "dielectric_dependent_pbe0_with_vibrations": 5.288}, "cations": {"Mg": {"anions_around": 4.462, "median_bond_angstrom": 2.022}, "Sm": {"anions_around": 5.967, "median_bond_angstrom": 2.344}}, "largest_force_left_ev_angstrom": 0.026, "structure_from_learned_potential": {"lattice_angstrom": [[11.301, 0.0, 0.0], [0.0, 11.301, 0.0], [0.0, 0.0, 11.301]], "sites_fractional": [["O", 0.3045, 0.9298, 0.224], ["Mg", 0.8149, 0.9461, 0.6102], ["Sm", 0.4279, 0.0764, 0.5208], ["Mg", 0.5401, 0.7829, 0.4277], ["O", 0.8862, 0.0043, 0.467], ["O", 0.937, 0.7181, 0.4678], ["Sm", 0.0005, 0.8746, 0.3621], ["Mg", 0.9522, 0.8053, 0.8289], ["Mg", 0.2294, 0.1483, 0.9666], ["Sm", 0.5079, 0.6957, 0.9193], ["O", 0.5754, 0.634, 0.3394], ["O", 0.9155, 0.3538, 0.7925], ["Sm", 0.6828, 0.7395, 0.1923], ["Sm", 0.9422, 0.2443, 0.26], ["O", 0.8079, 0.5848, 0.2279], ["O", 0.8736, 0.5307, 0.9901], ["O", 0.5719, 0.8733, 0.2798], ["O", 0.0135, 0.0589, 0.2228], ["Sm", 0.32, 0.555, 0.6828], ["O", 0.8003, 0.8433, 0.7462], ["Sm", 0.2053, 0.1084, 0.2669], ["Mg", 0.7551, 0.4588, 0.107], ["O", 0.6612, 0.3232, 0.872], ["O", 0.124, 0.5371, 0.033], ["O", 0.6062, 0.1162, 0.4606], ["Sm", 0.979, 0.6269, 0.1328], ["O", 0.7766, 0.1827, 0.3261], ["Sm", 0.7541, 0.448, 0.7495], ["O", 0.1773, 0.2242, 0.1097], ["Sm", 0.5818, 0.2268, 0.2962], ["O", 0.143, 0.1512, 0.8096], ["O", 0.6214, 0.5977, 0.0623], ["Sm", 0.3212, 0.3402, 0.4302], ["O", 0.0452, 0.5238, 0.278], ["Sm", 0.8666, 0.5526, 0.4087], ["O", 0.1388, 0.287, 0.3462], ["O", 0.7397, 0.563, 0.5706], ["Sm", 0.0743, 0.7068, 0.6046], ["O", 0.0431, 0.8922, 0.6836], ["Sm", 0.6695, 0.7299, 0.6561], ["O", 0.8523, 0.0648, 0.9576], ["Sm", 0.0282, 0.4892, 0.8661], ["Sm", 0.4343, 0.0303, 0.8303], ["O", 0.3019, 0.4966, 0.3089], ["Sm", 0.7172, 0.1993, 0.0258], ["O", 0.4704, 0.1593, 0.6901], ["Mg", 0.1848, 0.8836, 0.7904], ["O", 0.2122, 0.4446, 0.8071], ["O", 0.8439, 0.7948, 0.9862], ["Mg", 0.0612, 0.3411, 0.5069], ["O", 0.4007, 0.4034, 0.5984], ["O", 0.5254, 0.8469, 0.7789], ["Sm", 0.4821, 0.9628, 0.1359], ["O", 0.3007, 0.9733, 0.6926], ["O", 0.6131, 0.0957, 0.1583], ["O", 0.3225, 0.9904, 0.987], ["O", 0.6705, 0.6163, 0.8152], ["O", 0.6059, 0.0882, 0.8943], ["O", 0.9966, 0.2024, 0.6015], ["Mg", 0.2828, 0.5446, 0.9571], ["O", 0.5105, 0.3897, 0.3687], ["O", 0.9041, 0.3619, 0.4339], ["O", 0.8298, 0.8696, 0.2375], ["O", 0.1709, 0.7442, 0.4309], ["O", 0.061, 0.7996, 0.1783], ["Sm", 0.187, 0.4085, 0.1724], ["Sm", 0.9437, 0.9381, 0.084], ["Sm", 0.7207, 0.9859, 0.3565], ["Sm", 0.9462, 0.1694, 0.7951], ["O", 0.1599, 0.99, 0.4206], ["Mg", 0.3913, 0.8185, 0.6473], ["Sm", 0.488, 0.3702, 0.9551], ["O", 0.6815, 0.8589, 0.5122], ["Mg", 0.2779, 0.8655, 0.385], ["O", 0.7824, 0.1025, 0.6961], ["Mg", 0.171, 0.5814, 0.3842], ["O", 0.5995, 0.3556, 0.1281], ["O", 0.6767, 0.332, 0.6174], ["Mg", 0.6329, 0.1985, 0.7394], ["Sm", 0.566, 0.4874, 0.5214], ["O", 0.852, 0.3101, 0.1108], ["Sm", 0.4829, 0.5104, 0.2187], ["O", 0.0836, 0.8762, 0.9354], ["O", 0.3577, 0.4437, 0.0793], ["O", 0.3392, 0.7031, 0.0115], ["O", 0.9827, 0.6431, 0.7674], ["O", 0.249, 0.7327, 0.7131], ["O", 0.1534, 0.4989, 0.5416], ["Sm", 0.126, 0.0559, 0.5957], ["O", 0.4852, 0.6595, 0.5942], ["O", 0.3875, 0.172, 0.3397], ["O", 0.5929, 0.843, 0.029], ["Sm", 0.711, 0.9306, 0.8908], ["Sm", 0.2221, 0.8363, 0.0703], ["Mg", 0.7651, 0.6487, 0.9483], ["O", 0.3738, 0.2245, 0.9028], ["O", 0.2575, 0.1991, 0.5573], ["Sm", 0.8059, 0.2089, 0.5228], ["O", 0.4283, 0.5277, 0.851], ["O", 0.4126, 0.8836, 0.4871], ["Sm", 0.2956, 0.2727, 0.7316]]}, "structure_after_r2scan": {"lattice_angstrom": [[11.56, 0.097, 0.234], [0.097, 11.556, 0.059], [0.234, 0.059, 11.606]], "sites_fractional": [["O", 0.3062, 0.9138, 0.2325], ["Mg", 0.8141, 0.9498, 0.6138], ["Sm", 0.4373, 0.0711, 0.5237], ["Mg", 0.5397, 0.785, 0.4356], ["O", 0.8868, 0.0028, 0.4711], ["O", 0.9284, 0.7273, 0.4757], ["Sm", 0.0074, 0.8721, 0.3606], ["Mg", 0.9505, 0.8095, 0.8283], ["Mg", 0.218, 0.1601, 0.9702], ["Sm", 0.5148, 0.696, 0.925], ["O", 0.5689, 0.6372, 0.3452], ["O", 0.9116, 0.3506, 0.7986], ["Sm", 0.6848, 0.739, 0.1959], ["Sm", 0.9496, 0.2403, 0.2482], ["O", 0.8088, 0.5785, 0.2351], ["O", 0.8735, 0.5304, 0.996], ["O", 0.5742, 0.8765, 0.2899], ["O", 0.0211, 0.0494, 0.2205], ["Sm", 0.3408, 0.5644, 0.6968], ["O", 0.8031, 0.8466, 0.7463], ["Sm", 0.2114, 0.1006, 0.2592], ["Mg", 0.7573, 0.4623, 0.1116], ["O", 0.6566, 0.319, 0.8634], ["O", 0.1227, 0.5342, 0.0312], ["O", 0.6121, 0.1225, 0.4607], ["Sm", 0.9768, 0.6309, 0.1297], ["O", 0.7854, 0.1722, 0.3199], ["Sm", 0.7523, 0.4439, 0.7447], ["O", 0.1578, 0.2301, 0.1121], ["Sm", 0.5949, 0.2271, 0.2904], ["O", 0.1418, 0.1638, 0.8144], ["O", 0.6282, 0.6012, 0.0667], ["Sm", 0.3282, 0.3297, 0.4228], ["O", 0.0493, 0.5306, 0.2745], ["Sm", 0.8848, 0.5486, 0.4122], ["O", 0.1468, 0.2812, 0.3486], ["O", 0.7435, 0.5576, 0.568], ["Sm", 0.0671, 0.698, 0.6036], ["O", 0.043, 0.894, 0.6869], ["Sm", 0.6822, 0.7275, 0.6532], ["O", 0.851, 0.0623, 0.9519], ["Sm", 0.0269, 0.4858, 0.8675], ["Sm", 0.4251, 0.032, 0.8416], ["O", 0.2994, 0.4951, 0.3141], ["Sm", 0.721, 0.2044, 0.0164], ["O", 0.4687, 0.158, 0.6945], ["Mg", 0.1793, 0.872, 0.7825], ["O", 0.218, 0.4543, 0.8079], ["O", 0.8408, 0.793, 0.9864], ["Mg", 0.0525, 0.3374, 0.4937], ["O", 0.3895, 0.4136, 0.5875], ["O", 0.5236, 0.8468, 0.785], ["Sm", 0.4828, 0.9702, 0.15], ["O", 0.3, 0.9694, 0.7044], ["O", 0.624, 0.0967, 0.1516], ["O", 0.3121, 0.0133, 0.0127], ["O", 0.6783, 0.6167, 0.8183], ["O", 0.5995, 0.0921, 0.8933], ["O", 0.9998, 0.204, 0.5968], ["Mg", 0.2813, 0.5453, 0.9578], ["O", 0.5142, 0.3899, 0.3626], ["O", 0.9039, 0.3506, 0.4197], ["O", 0.8346, 0.8621, 0.2363], ["O", 0.1681, 0.741, 0.4258], ["O", 0.0626, 0.7993, 0.1742], ["Sm", 0.1863, 0.4118, 0.1748], ["Sm", 0.9437, 0.9368, 0.0808], ["Sm", 0.7273, 0.9818, 0.3592], ["Sm", 0.946, 0.1667, 0.7904], ["O", 0.1634, 0.9879, 0.419], ["Mg", 0.394, 0.8223, 0.6543], ["Sm", 0.4844, 0.3632, 0.9569], ["O", 0.6742, 0.868, 0.5184], ["Mg", 0.2791, 0.8594, 0.3927], ["O", 0.7793, 0.102, 0.6954], ["Mg", 0.1661, 0.5805, 0.3822], ["O", 0.6, 0.3606, 0.1234], ["O", 0.6728, 0.3302, 0.6144], ["Mg", 0.6291, 0.196, 0.7376], ["Sm", 0.569, 0.4911, 0.5124], ["O", 0.8472, 0.312, 0.1108], ["Sm", 0.4836, 0.5142, 0.2176], ["O", 0.0841, 0.8726, 0.931], ["O", 0.3569, 0.4528, 0.0812], ["O", 0.3313, 0.7038, 0.9925], ["O", 0.9769, 0.6462, 0.7779], ["O", 0.2477, 0.7338, 0.7007], ["O", 0.0883, 0.5067, 0.5229], ["Sm", 0.1296, 0.0538, 0.5932], ["O", 0.4967, 0.6653, 0.5993], ["O", 0.3999, 0.1615, 0.3285], ["O", 0.584, 0.8459, 0.0373], ["Sm", 0.7064, 0.9323, 0.8928], ["Sm", 0.2242, 0.8409, 0.0688], ["Mg", 0.774, 0.6467, 0.9434], ["O", 0.3622, 0.2285, 0.9042], ["O", 0.27, 0.1909, 0.5569], ["Sm", 0.8052, 0.2048, 0.5172], ["O", 0.4364, 0.5251, 0.8566], ["O", 0.4071, 0.8787, 0.4935], ["Sm", 0.2933, 0.2753, 0.73]]}, "run_times": ["r²SCAN and HSE06 on the channel's crystal in our DFT code (4 atoms): 11 s on 16 vCPUs (Intel Xeon).", "melt, quench and vibrations of the glass with PET-MAD, 6 runs (101 atoms): 1,497 to 2,161 s each on 4 vCPUs (AMD EPYC).", "r²SCAN relaxation of the glass in our DFT code, 6 runs (101 atoms): 133 to 347 s each on 16 vCPUs (Intel Xeon).", "levels of the glass in our DFT code, once with HSE06 and twice with dielectric-dependent PBE0, 6 runs (101 atoms): 343 to 809 s each on 16 vCPUs (Intel Xeon).", "melt and quench of the insulator on the channel with PET-MAD, 10 runs (285 atoms): 1,226 to 1,801 s each on 16 vCPUs (AMD EPYC, Intel Xeon).", "r²SCAN relaxation of the stack in our DFT code, 10 runs (375 atoms): 490 to 1,207 s each on 16 vCPUs (Intel Xeon)."]}